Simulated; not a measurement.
{"formula": "Rb3TlU2Te6", "space_group": "C2/m", "property": "refractive index and optical absorption", "method": {"name": "r²SCAN+rVV10 by independent particles, moved to HSE06's gap, without excitons, local fields, phonons or spin–orbit coupling", "program": "dft", "known_error": "We have no test on magnets, and in our tests on 54 other crystals with direct gaps over 1.2 eV, it missed the refractive index measured below the gap by 3% on average."}, "notes": ["Spin–orbit coupling, which is left out, splits a partly filled f shell, and may change the gap and this spectrum markedly.", "The onsets share the error of HSE06's gap. We have no test on such magnets, and in our tests on four magnetic dioxides of actinides HSE06 missed the measured gap by 0.3 eV on average.", "The remaining notes are on the crystal's structure and ground state.", "A partly filled 5f shell has several states in r²SCAN, and a calculation can end in one that is up to 0.1 eV per atom above the lowest, with another gap and another ranking of the magnetic orders.", "The ground state's moments on uranium are the spins alone, without the orbital moments that spin–orbit coupling brings. The real moments on uranium, and their order, may be quite different, or they may vanish.", "With moments on an open 5f shell, the gap in r²SCAN+rVV10 was typically one to two thirds of HSE06's in our tests, both without spin–orbit coupling, which may narrow them.", "r²SCAN+rVV10 can choose the wrong magnetic order, or give one to a crystal that really has none."], "caution": "Some of these results are doubtful; see the notes after them.", "values": {"refractive_index_at_long_wavelengths": 2.63, "electronic_permittivity": 6.92, "refractive_index_at_589_nm": 2.92, "refractive_index_at_589_nm_by_polarisation": {"at 30° from c": 2.6, "at 13° from b": 3.03, "at 46° from a": 3.12}, "birefringence_at_long_wavelengths": 0.455, "birefringence_at_589_nm": 0.516, "abbe_number": null, "onset_of_direct_absorption_at_1_per_μm_eV": 1.28, "onset_above_band_gap_eV": 0.11, "onset_of_direct_absorption_at_10_per_μm_eV": 2.27, "direct_absorption_at_589_nm_per_μm": 8.8, "efficiency_of_an_ideal_solar_cell_0.5_μm_thick_by_direct_absorption_percent": 29.6}, "structure": {"cell": {"a": 21.131, "b": 4.624, "c": 10.03, "beta": 105.69}, "sites": [["Rb", "2a", 0, 0, 0], ["Rb", "4i", 0.3466, 0, 0.6611], ["Tl", "2c", 0, 0, 0.5], ["U", "4i", 0.3313, 0, 0.1662], ["Te", "4i", 0.171, 0, 0.6314], ["Te", "4i", 0.178, 0, 0.057], ["Te", "4i", 0.4747, 0, 0.2456]], "relaxed_in": "r²SCAN+rVV10", "starting_structure": "a calculated one from the Alexandria database"}, "ground_state": {"method": "r²SCAN+rVV10", "program": "dft", "energy_above_hull_meV_per_atom": 12, "magnetic_order": "antiferromagnetic"}, "notes_on_the_results": {"notes": ["Every transition is moved up by 0.63 eV, which makes the least direct gap 1.20 eV, as in HSE06. The band gap in HSE06 is 1.17 eV, and without phonons nothing is absorbed between the two.", "The transition across r²SCAN+rVV10's least direct gap is weak: its Kane energy 2|p|²/m is 0.01 eV, as a mean over polarisations. The first transition at that point whose mean Kane energy is 1 eV or more lies 2.48 eV higher.", "Some polarisation reaches 1 per μm at 1.24 eV, and at 1.51 eV all of them do, a spread of 0.27 eV. The first polarisation lies at 39° from b and the last at 27° from c, 87° apart.", "Up to 8 eV, the mean ε₂, smoothed by 0.1 eV, has peaks of 1.9 at 1.7 eV and 7.8 at 5.1 eV.", "Light of 589 nm lies above the direct gap, so the index there is the real part of a complex one, which we haven't tested and which can change fast with the wavelength. The mean index rises by 0.0596 from 656 to 486 nm, for an Abbe number of 31.9, which doesn't count, since the crystal absorbs at or near those wavelengths.", "Sunlight (AM1.5G) offers 41.5 mA/cm² above the band gap of 1.17 eV, of which a film 500 nm thick on a mirror, with no reflection at its front, absorbs 36.9. With only the radiative loss of a perfect absorber with that gap, a film's efficiency would be 29.6%. That is as uncertain as the absorption near the edge.", "The shift exceeds the gap that it corrects, so the strength of the absorption near the edge is uncertain. Where that absorption is strong, the index is uncertain too, even at long wavelengths. In a magnet one shift for all transitions is crude, and those within an ion's own shell, which colour many such crystals, are missing. Its magnetic order, with its orbitals, has less symmetry than the given structure, and so adds to any difference between polarisations. Domains, or warmth, would average that part out. With Tl and uranium, spin–orbit coupling could lower the edge by anything from almost nothing to about 1.2 eV, and no value from this spectrum is corrected for that. If p, d or f levels of Tl, uranium and Te form a band edge, spin–orbit coupling mixes them, which can brighten a weak or forbidden transition, though not one that parity forbids, and can shrink the spread between polarisations. r²SCAN+rVV10 misplaces the f levels of uranium, so the transitions from or to them are unreliable.", "The remaining notes are on the crystal's structure and ground state.", "In its magnetic order, a distortion strains the crystal by up to 0.4% and shifts atoms by up to 0.01 Å, which is averaged out in the structure that is given.", "The ground state's band edges weren't searched for again with spin–orbit coupling, so its gap with that may be too wide."]}, "run_times": {"this_property": ["HSE06 single point with band energies, 2 runs (24 atoms, 6 k-points, bands at 7 k-points, spin-polarised): 31 to 81 min each on 32 vCPUs.", "PBEsol+U single point, 2 runs (24 atoms, 4 k-points, spin-polarised): 44 s to 16 min each on 4 vCPUs (Intel Xeon).", "PBEsol+U search for the lowest filling of the orbitals (24 atoms, 4 k-points, spin-polarised, light settings): 18 min on 4 vCPUs (Intel Xeon).", "HSE06 single point with band energies, with its SCF unconverged (24 atoms, 6 k-points, bands at 7 k-points, spin-polarised): 3.1 min on 32 vCPUs (AMD EPYC).", "r²SCAN+rVV10 single point with independent-particle optics, with its SCF unconverged, 4 runs (24 atoms, 48 k-points, spin-polarised): from 15 min to 28 min (both of those: 205 empty bands) on 16 vCPUs (Intel Xeon), summing to 87 min.", "r²SCAN+rVV10 single point with independent-particle optics, 2 runs (24 atoms, 48 k-points, spin-polarised): 40 min (1 k-point for the optics, 90 empty bands) and 1.8 h (205 empty bands, k·p interpolation between the k-points) on 32 vCPUs (Intel Xeon).", "Together these used 167 vCPU-hours."]}}